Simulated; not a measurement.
{"formula": "Mg4Te3Se", "space_group": "P-4m2", "property": "Seebeck coefficient against doping and temperature", "of": {"carriers": "electrons"}, "method": {"name": "Boltzmann equation at a constant relaxation time, on r²SCAN's bands with spin–orbit coupling and without rVV10", "program": "The DFT code and BoltzTraP2 26.3.1", "known_error": "In our only tests with gaps over 1 eV in r²SCAN, on three oxides and TiCoSb, whose gaps reach 2.2 eV, it fell short of all 14 measured coefficients, typically by a third. Our checks add no k-points between the lines that a note describes, so a value can occasionally be off by several times what they show, above all where many bands cross near an edge, as in a supercell."}, "notes": ["Each mass is that of one parabolic band with as many electrons and the same conductivity or Seebeck coefficient.", "The values without an axis are for grains of all orientations side by side.", "While one sign of carrier conducts, the coefficient depends on how the relaxation time changes with energy, and not on its length. The second set of values has scattering in proportion to the density of states, which in doped crystals missed measurements by more, nearly always falling short, and sometimes had the wrong sign.", "Doping only moves the Fermi level in the static crystal's bands, which is crude at 10²¹ per cm³. Phonon drag and polarons are left out, and whether the crystal can be so doped or so heated isn't calculated.", "The remaining notes are on the crystal's structure and ground state.", "The gap in r²SCAN+rVV10 is typically 20 to 30% too narrow, by our tests.", "With spin–orbit coupling a gap in r²SCAN+rVV10 is usually too narrow, so it needn't be nearer the real one than the gap without."], "caution": "Some of these results are doubtful; see the notes after them.", "structure": {"cell": {"a": 4.476, "c": 12.533}, "sites": [["Mg", "2g", 0, 0.5, 0.1314], ["Mg", "2g", 0, 0.5, 0.6074], ["Te", "1a", 0, 0, 0], ["Te", "2f", 0.5, 0.5, 0.2623], ["Se", "1d", 0, 0, 0.5]], "relaxed_in": "r²SCAN+rVV10", "starting_structure": "a calculated one from the Materials Project"}, "values": {"net_doping_per_cm3": [1e+18, 1e+19, 1e+20, 1e+21], "seebeck_coefficient_microvolt_per_K": {"300 K": [-317, -139, -40, null], "600 K": [-410, -221, -86, null], "900 K": [-475, -283, -132, null]}, "seebeck_coefficient_with_scattering_by_density_of_states_microvolt_per_K": {"300 K": [-268, -98, -8, null], "600 K": [-353, -165, -23, null], "900 K": [-404, -210, -47, null]}, "seebeck_coefficient_by_axis_microvolt_per_K": {"a": {"300 K": [-317, -140, -42, null], "600 K": [-412, -223, -89, null], "900 K": [-479, -287, -137, null]}, "c": {"300 K": [-315, -137, -37, null], "600 K": [-407, -216, -79, null], "900 K": [-467, -274, -119, null]}}, "conductivity_over_relaxation_time_1e18_per_ohm_m_s": {"300 K": [0.11, 1.0, 8.1, null], "600 K": [0.097, 0.95, 7.8, null], "900 K": [0.088, 0.86, 7.3, null]}, "conductivity_over_relaxation_time_by_axis_1e18_per_ohm_m_s": {"a": {"300 K": [0.11, 1.0, 8.3, null], "600 K": [0.098, 0.96, 8.0, null], "900 K": [0.09, 0.88, 7.6, null]}, "c": {"300 K": [0.11, 1.0, 7.6, null], "600 K": [0.096, 0.93, 7.2, null], "900 K": [0.085, 0.82, 6.6, null]}}, "fermi_level_above_the_conduction_band_bottom_eV": {"300 K": [-0.03, 0.05, 0.27, null], "600 K": [-0.12, 0.02, 0.25, null], "900 K": [-0.23, -0.04, 0.22, null]}, "conductivity_mass_in_electron_masses": {"300 K": [0.27, 0.28, 0.35, null], "600 K": [0.29, 0.3, 0.36, null], "900 K": [0.32, 0.33, 0.39, null]}, "seebeck_mass_in_electron_masses": {"300 K": [0.25, 0.25, 0.29, null], "600 K": [0.26, 0.27, 0.33, null], "900 K": [0.29, 0.3, 0.37, null]}, "highest_power_factor_over_relaxation_time_1e10_W_per_m_K2_s": {"300 K": 2.0, "600 K": 8.4, "900 K": 20}, "doping_at_that_power_factor_per_cm3": {"300 K": 1e+19, "600 K": 5e+20, "900 K": 5e+20}, "seebeck_coefficient_at_that_power_factor_microvolt_per_K": {"300 K": -134, "600 K": -58, "900 K": -85}, "with_a_coefficient_of_at_least_100_microvolt_per_K": {"highest_power_factor_over_relaxation_time_1e10_W_per_m_K2_s": {"600 K": 5.6, "900 K": 16}, "doping_at_that_power_factor_per_cm3": {"600 K": 7e+19, "900 K": 3e+20}, "seebeck_coefficient_at_that_power_factor_microvolt_per_K": {"600 K": -102, "900 K": -100}}, "gap_of_these_bands_eV": 2.58}, "ground_state": {"method": "r²SCAN+rVV10", "program": "dft", "energy_above_hull_meV_per_atom": 19, "magnetic_order": "none"}, "notes_on_the_results": {"notes": ["The bands have a gap of 2.58 eV, against a gap of 2.83 eV without spin–orbit coupling.", "The sums count the calculated bands' states within 1.2 eV of the band edges, with BoltzTraP2's limit on the Fermi function's argument (fd._FD_XMAX) set to 60. For the second set, our script finds the mean squared velocity at each energy in bins of 0.005 meV, on up to eight randomly shifted k-meshes.", "BoltzTraP2 interpolated the bands from 363 k-points that symmetry leaves distinct, and misses further points near the edges by about 1 meV. The crystal's lattice planes lie up to 12.5 Å apart, so each k-point near a band edge was put on a line of 16 across the zone, at right angles to those planes. As a check, the sums were repeated with lines of half as many, and with a Fourier series that is smoother from one line to the next, each time with other random shifts. That changes the given tables of Seebeck coefficients and conductivities by 1% or less, with a coefficient's size taken as at least 86 μV/K and at most 500.", "A null Seebeck coefficient at one doping is where the Fermi level would lie over 0.5 eV beyond the gap, which wasn't calculated.", "The highest power factor is sought among the dopings of 10¹⁷ to 10²¹ per cm³ that give the coefficient the carriers' own sign, and leave the Fermi level within 0.5 eV of the gap. At 600 and 900 K it is still rising at one of those limits. At 600 and 900 K its coefficient is under 100 μV/K in size, so the carriers' own conduction of heat would leave a poor thermoelectric."]}, "run_times": {"this_property": ["r²SCAN single point, 2 runs (8 atoms): 9 s (144 k-points) and 26 s (36 k-points) on 4 vCPUs (AMD EPYC).", "r²SCAN single point with band energies, 2 runs (8 atoms, 36 k-points): 6 s (bands at 3 k-points) and 9 s (bands at 42 k-points) on 4 vCPUs (AMD EPYC).", "r²SCAN+SOC single point with band energies, 3 runs (8 atoms, 36 k-points): from 19 s (bands at 26 k-points) to 26 s (bands at 29 k-points) on 16 vCPUs (AMD EPYC), summing to 69 s.", "r²SCAN+SOC single point with band energies, 2 runs (8 atoms, 36 k-points): 5.2 min (bands at 139 k-points) and 7.9 min (bands at 138 k-points) on 4 vCPUs (Intel Xeon).", "BoltzTraP2, band interpolation and Boltzmann transport, 3 runs (8 atoms, 18 bands): from 21 s (197 irreducible k-points) to 40 s (363 irreducible k-points) on 4 vCPUs (AMD EPYC), summing to 97 s.", "Together these used 81 vCPU-minutes."]}}